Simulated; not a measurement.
{"formula": "Na2(OH)I", "space_group": "P2_1/m", "property": "relaxed structure and formation energy", "method": {"name": "r²SCAN", "program": "dft", "known_error": "On oxides and halides in our tests, it missed measured formation enthalpies by 0.07 eV per atom and volumes by 1% on average. Its competing phases and elements may have used any of our builds. Put on one zero, their energies agreed within 0.13 meV per atom in nine of ten, but about one magnetic run in fifty ended in another state."}, "notes": ["A learned potential took the relaxation's first steps, and DFT finished it. No distortion of lower symmetry was looked for, except any that an order of spins or orbitals brings, so the crystal may be unstable against one.", "The values with spin–orbit coupling rest on a further run, with no atom moved. All the others leave it out.", "The hull is built from a list of measured and predicted phases of these elements, in the same method. Most of those were relaxed by a learned potential and then loosely by DFT, which in a few left the potential's cell as it was.", "The formation energy leaves out zero-point energy, which matters with so much hydrogen.", "A label such as Na1 counts that element's sites, in the structure's order.", "The formation energy is relative to bcc Na, O₂ molecules, H₂ molecules and solid I₂.", "Our list of phases has no other structure of this formula, so none was compared.", "The gap in r²SCAN is typically 20 to 30% too narrow, by our tests."], "values": {"formation_energy_eV_per_atom": -1.446, "energy_above_hull_meV_per_atom": 11, "cohesive_energy_eV_per_atom": 3.16, "band_gap_eV": 3.49, "gap_is_direct": true, "least_direct_gap_eV": 3.49, "density_g_per_cm3": 3.27, "volume_Å3_per_atom": 19.28, "magnetic_order": "none", "formation_energy_with_spin_orbit_eV_per_atom": -1.44, "band_gap_with_spin_orbit_eV": 3.4, "least_direct_gap_with_spin_orbit_eV": 3.4, "dimensions_of_bonding": 3, "is_polar": false, "nearest_neighbours_Å": {"O–H": 0.96, "Na–O": 2.23, "H–I": 2.97}, "neighbours": {"Na1": "3 O (1 at 2.23 and 2 at 2.49 Å), 3 Na (1 at 3.01 and 2 at 3.21 Å) and 3 I (2 at 3.23 and 1 at 3.47 Å) [NaO₃I₃ octahedron, uneven bonds, angles 75 to 104°]", "Na2": "2 O at 2.46 Å (106° apart), 1 Na at 3.01 Å and 4 I (1 at 3.22, 2 at 3.23 and 1 at 3.43 Å) [NaO₂I₄ octahedron, angles 75 to 106°]", "O": "1 H at 0.96 Å and 5 Na (1 at 2.23, 2 at 2.46 and 2 at 2.49 Å)", "H": "1 O at 0.96 Å, facing 2 I at 2.97 Å (O–H···I 139°)", "I": "2 H at 2.97 Å (bonded to other atoms) and 7 Na at 3.22 to 3.47 Å"}, "lowest_mixture_of_other_formulas": [{"formula": "NaOH", "space_group": "Pbcm", "share_of_atoms": 0.6, "formation_energy_eV_per_atom": -1.439, "structure_is_from": "the Materials Project"}, {"formula": "NaI", "space_group": "Fm-3m", "share_of_atoms": 0.4, "formation_energy_eV_per_atom": -1.484, "structure_is_from": "the Materials Project"}], "energy_above_that_mixture_meV_per_atom": 11}, "structure": {"cell": {"a": 6.59, "b": 3.919, "c": 7.857, "beta": 108.14}, "sites": [["Na", "2e", 0.1811, 0.25, 0.4743], ["Na", "2e", 0.1862, 0.25, 0.8593], ["O", "2e", 0.8305, 0.25, 0.3333], ["H", "2e", 0.6765, 0.25, 0.2958], ["I", "2e", 0.6796, 0.25, 0.7975]], "relaxed_in": "r²SCAN", "before_relaxation": {"source": "a calculated one, made by putting other elements into a structure from the Materials Project or the Crystallography Open Database and relaxing it with the learned potential PET-OMat", "space_group": "P2_1/m", "cell": {"a": 6.7, "b": 3.937, "c": 7.999, "beta": 107.8}, "sites": [["Na", "2e", 0.1798, 0.25, 0.4733], ["Na", "2e", 0.1852, 0.25, 0.8601], ["O", "2e", 0.8287, 0.25, 0.3329], ["H", "2e", 0.6757, 0.25, 0.296], ["I", "2e", 0.6813, 0.25, 0.7982]]}}, "notes_on_the_results": {"notes": ["Through its 3 O and 3 I, Na1 shares a face with 1 Na, edges with 9 Na, and corners with 9 Na (Na–O/I–Na 124 to 176°). Through its 2 O and 4 I, Na2 shares a face with 1 Na, edges with 9 Na, and corners with 11 Na (Na–O/I–Na 124 to 176°).", "No moments survive from a start with parallel spins.", "The band gap is direct, at Γ."]}, "run_times": {"relaxation_and_ground_state": ["The learned potential PET-MAD, first guess at the structure, which DFT may not use (10 atoms): 20 s on 4 vCPUs (AMD EPYC).", "r²SCAN single point, 3 runs (10 atoms): from 11 s (36 k-points) to 19 s (200 k-points) on 4 vCPUs (Intel Xeon), summing to 47 s.", "r²SCAN relaxation (10 atoms, 50 k-points, 5 steps): 12 s on 4 vCPUs (Intel Xeon).", "r²SCAN single point with band energies (10 atoms, 50 k-points, bands at 120 k-points): 5 s on 16 vCPUs (Intel Xeon).", "r²SCAN single point with band energies (10 atoms, 50 k-points, bands at 5 k-points): 6 s on 4 vCPUs (Intel Xeon).", "r²SCAN+SOC single point with band energies (10 atoms, 36 k-points, bands at 12 k-points): 3 s on 16 vCPUs (AMD EPYC).", "Together these used 7.8 vCPU-minutes."]}}